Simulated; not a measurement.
{"formula": "Mg2Pd3Cu3", "space_group": "Pmmm", "property": "electric field gradients and quadrupole couplings", "method": {"name": "r²SCAN", "program": "our DFT code", "known_error": "In our tests on 74 crystals, 83 quadrupole couplings of various elements lay typically 10% from the measured ones, and within 25% four times in five, though small ones can be far off."}, "notes": ["The gradients are for atoms at rest. Vzz is the tensor's principal value of largest size. A coupling is the size of eQVzz/h, for the isotope's tabulated quadrupole moment Q (Stone, IAEA, INDC(NDS)-0833, 2021). A site's number counts its element's sites in the structure's order."], "caution": "Some of these results are doubtful; see the notes after them.", "values": {"sites": {"Mg": {"Vzz_1e21_V_per_m2": 0.45, "asymmetry": 0.6, "isotope": "25Mg", "quadrupole_coupling_size_MHz": 2.18, "highest_NQR_line_MHz": 0.615}, "Pd1": {"Vzz_1e21_V_per_m2": -7.15, "asymmetry": 0.9, "isotope": "105Pd", "quadrupole_coupling_size_MHz": 114, "highest_NQR_line_MHz": 30.7}, "Pd2": {"Vzz_1e21_V_per_m2": -6.01, "asymmetry": 0.54, "isotope": "105Pd", "quadrupole_coupling_size_MHz": 95.9, "highest_NQR_line_MHz": 27.4}, "Pd3": {"Vzz_1e21_V_per_m2": 7.23, "asymmetry": 0.69, "isotope": "105Pd", "quadrupole_coupling_size_MHz": 115, "highest_NQR_line_MHz": 32.1}, "Cu1": {"Vzz_1e21_V_per_m2": -3.06, "asymmetry": 0.62, "Vzz_axis": "along a", "isotope": "63Cu", "quadrupole_coupling_size_MHz": 16.3, "highest_NQR_line_MHz": 8.65}, "Cu2": {"Vzz_1e21_V_per_m2": 2.26, "asymmetry": 0.99, "isotope": "63Cu", "quadrupole_coupling_size_MHz": 12.0, "highest_NQR_line_MHz": 6.92}}}, "structure": {"cell": {"a": 3.899, "b": 4.002, "c": 7.146}, "sites": [["Mg", "2q", 0, 0, 0.2477], ["Pd", "1b", 0.5, 0, 0], ["Pd", "1d", 0.5, 0, 0.5], ["Pd", "1e", 0, 0.5, 0], ["Cu", "1g", 0, 0.5, 0.5], ["Cu", "2t", 0.5, 0.5, 0.2553]], "relaxed_in": "r²SCAN", "starting_structure": "a calculated one from the Alexandria database"}, "ground_state": {"method": "r²SCAN", "program": "our DFT code", "energy_above_hull_meV_per_atom": 43, "magnetic_order": "none"}, "notes_on_the_results": {"notes": ["By Löwdin's projections, Cu1's d orbitals hold 9.83 electrons, and dxy + dx²−y² − (dxz + dyz)/2 − dz² is +0.01, with z along the axis of Vzz; Cu2's d orbitals hold 9.81 electrons, and dxy + dx²−y² − (dxz + dyz)/2 − dz² is 0.00, with z along the axis of Vzz. These counts move charge from anions to cations, so they compare only between sites with like neighbours, and to about 0.03 electron. A positive imbalance makes Vzz more positive, but uneven p orbitals, which aren't counted, often outweigh it.", "The gradient at Pd1, Pd2 and Pd3 is what is left of large parts that cancel. In our repeats of gradients over 0.3 × 10²¹ V/m² that passed our other checks, our DFT code's and VASP's sizes differed by over a quarter at 3 of 36 sites of Pd and 12 of 55 of Pt.", "At Mg, Pd1, Pd2 and Pd3, a coarser mesh of k-points may change the gradient by up to a quarter, or by 0.04 × 10²¹ V/m² where it is small.", "Where the asymmetry is near 1, Vzz's sign and axis say little."]}, "run_times": {"this_property": ["Our DFT code, r²SCAN single point with electric field gradients, 2 runs (8 atoms): 18 s (1,690 k-points) and 28 s (3,360 k-points) on 16 vCPUs (AMD EPYC).", "Our DFT code, r²SCAN single point (8 atoms, 810 k-points): 40 s on 4 vCPUs (AMD EPYC).", "Together these used 15 vCPU-minutes."]}}